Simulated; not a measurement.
{"property": "core-level binding energies and their shifts (XPS)", "surface": "bare cubic TaN(100), distorted", "species": "SiMe3(NMe2) ((dimethylamino)trimethylsilane), after a reaction on the surface. It is split into C3H9Si (bonded to the surface's N) and C2H6N (bonded to the surface's Ta). Within the adsorbate 1 Si–N bond opened.", "series": ["Core levels of the products of the adsorption of trimethylsilyl compounds, Me3SiX, on bare cubic TaN(100), distorted, changing the group X", "Core levels of the products of the adsorption of SiMe3(NMe2) on the bare (100) faces of cubic nitrides and carbides, changing the compound"], "slab": "The slab was cut from the bulk crystal, with 3 atomic layers. The lowest is held at the bulk's places. The best arrangements from annealing with the learned potential PET-MAD-S were at most 0.01 eV lower in DFT. Here its cell has 48 Ta, 49 N, Si, 5 C and 15 H in all, on 1.54 nm², which makes 0.65 of the added species per nm². Real cubic TaN has vacancies. This perfect, thin slab distorts, which lifts one top N in four and lowers the energy by about 0.17 eV for each top Ta. That pattern is this cell's, not a measured one, and an adsorbate can change it. The clean face is metastable, as a rearranged form of a slab of 64 atoms lies about 0.9 eV lower in r²SCAN+rVV10.", "definition": "A binding energy is the energy that takes one electron out of that atom's core shell, with the other electrons relaxed and the nuclei held, as in the main line of an X-ray photoelectron spectrum (XPS). It counts from the Fermi level. For a shift from a gas, the clean face's work function is added. A shift is this line less the other, so that a positive one is a higher binding energy. Its initial-state part is the change in the depth of the shell's Kohn–Sham level without a hole, and its final-state part is the rest, which is negative where the hole is better screened. Satellites, multiplets and vibrations are left out.", "method": "Plane-wave PAW DFT in VASP 6.6.1, in r²SCAN, RPBE and PBEsol, all on that one structure, with a cutoff of 450 eV, real-space projectors, Gaussian smearing of 0.15 eV, a Γ-centred 3×3 mesh, and the Coulomb kernel cut off across the vacuum. The PAW files are Ta_pv, N_GW, Si_GW, C and H. Each energy is the difference of two self-consistent total energies, with and without the hole (ΔSCF). The hole is spherical and has no spin, and the rest of the core is frozen. The runs have no spin. The electron goes to the Fermi level. Our own classical correction, for a charge and its mirror image with the calculated dipole, takes out the repulsion of the hole's periodic images. Charges are Bader's, from critic2, and count the hole's own. They're only a rough guide to a shift, since a hole makes its atom's basin swell, and the border between two atoms of one element moves easily. So a species' gain of Bader electrons overstates what the hole draws from the slab, most of all where its atom is bonded to the surface. A bond here is a distance within about 0.4 Å of the sum of two covalent radii. For H that is 0.3 Å, so a line's fragment may be named without an H that bridges to the surface.", "scale": "The calculation gives only differences, so each functional is made to match one measured line of each element, which no shift depends on: Si 2p3/2 at 107.1 eV in SiH4 gas (our estimate from the 107.3 eV that Ozaki et al., 2016 give for Si 2p, which we take for the doublet's centre); N 1s at 405.52 eV in NH3 gas (as given by Jana and Herbert, 2023); C 1s at 290.84 eV in CH4 gas (as given by Wang and Chong, 2025); Ta 4f7/2 at 21.6 eV from the Fermi level in tantalum (as given by the X-Ray Data Booklet).", "known_errors": "Our lab check was on faces of metals, clean and with atoms or small molecules. r²SCAN missed 19 measured shifts of the substrate's own top atoms by 0.07 eV on average, or 20% of their mean size (RPBE by 0.06 eV and PBEsol by 0.06 eV), and by 0.1 at most, and had the right sign in 15 of the 15 of 0.2 eV or more. It missed 34 binding energies by 0.20 eV on average, or 0.05% (RPBE by 0.26 eV and PBEsol by 0.27 eV), and by 0.7 at most. In a change of those from one species or surface to another it missed by 0.29 eV, or 23% of the changes' mean size. That met our own marks. It had no case like this one, with such a species on this sort of substrate, so these values' errors may be larger. The scale of Ta is set in a metallic crystal, and carries over to other materials less well. On such scales r²SCAN's binding energies of gases were off from measurements by -0.1 to +0.1 eV for Sn, -1.2 to -0.3 eV for Ti, -1.1 to -0.3 eV for Cr, +0.3 to +0.4 eV for Fe and +0.2 to +0.9 eV for Co (at most 0.3%), and no other element was tested. A distance between such a line and another element's has that error too, and shifts between like compounds should be surer. On the molecules by which we chose the PAW files, r²SCAN's shifts differed on average from those of all-electron PySCF, whose whole core relaxes, by 0.18 eV for Si (7%; 6 molecules; 0.11 eV in the final-state part alone), 0.04 eV for N (1%; 8 molecules; 0.02 eV in the final-state part alone), 0.05 eV for C (1%; 10 molecules; 0.03 eV in the final-state part alone) and 0.19 eV for Ta (6%; 3 molecules; 0.07 eV in the final-state part alone). In tests on Al, Cu or Ru, a line moved by 0.02 eV on average and 0.07 at most with the holes twice as far apart, at the same coverage (6 holes, in PBEsol); by 0.01 eV on average and 0.02 at most with a finer k-mesh (6 holes, in PBEsol); by 0.04 eV on average and 0.14 at most with a cutoff of 600 eV and exact projectors (6 holes, in r²SCAN). At the top of a tall species the holes' distance moved one by 0.11 eV. No thicker slab of a metal was tested. No shift of a surface species from a free molecule was checked against measurements, and such a one also has the error of the face's vacuum level. The lines are for this coverage, and include the field of the species in the other cells. In three PBEsol tests outside metals, a quarter of the coverage moved a line by 0.14 to 0.37 eV, or 14 to 27% of the species' change to the vacuum level. A line also depends on its structure: bonds 0.02 Å shorter moved one molecule's Hf 4f by 0.22 eV.", "substrate": {"about": "Its own lines are of a hole in a supercell of 128 atoms of the bulk crystal, at the slab's calculated lattice. The scales' crystals have lattices of their own, so even a pure metal's line can differ a little from the one that sets its scale.", "doubt": "Ta's levels in the clean slab's middle lie 0.8 eV higher than the bulk's, from the Fermi level in r²SCAN. So the slab is probably too thin, or too distorted, and its lines and shifts may be off by as much.", "binding_energy_eV": {"Ta 4f7/2": {"r²SCAN": 24.02, "RPBE": 23.92, "PBEsol": 23.89}, "N 1s": {"r²SCAN": 398.42, "RPBE": 398.45, "PBEsol": 398.64}}, "clean_face's_work_function_eV": {"r²SCAN": 3.28, "RPBE": 3.18, "PBEsol": 3.49}, "work_function_with_the_species_in_r²SCAN_eV": 2.91}, "lines": [{"line": "Si 2p3/2", "atom": "Si1", "which_is": "Si in C3H9Si, bonded to 3 C, and to N of the surface", "atoms_like_it_with_itself": 1, "bond_lengths_ang": {"C": [1.87, 1.87, 1.9], "surface N": [1.77]}, "height_over_the_clean_face's_outermost_heavy_atom_ang": 2.1, "binding_energy_eV": {"r²SCAN": 101.45, "RPBE": 101.37, "PBEsol": 101.29}, "shifts": [{"from": "free SiMe3(NMe2)'s Si bonded to N and 3 C", "eV": {"r²SCAN": -1.13, "RPBE": -1.23, "PBEsol": -1.08}, "initial-state_part_in_r²SCAN_eV": 0.94, "final-state_part_in_r²SCAN_eV": -2.07}], "in_r²SCAN": {"bader_charge_without_and_with_the_hole_e": [2.83, 2.06], "species'_gain_of_bader_electrons_with_the_hole": 0.64, "correction_for_the_hole's_images_already_included_eV": -0.03}}, {"line": "N 1s", "atom": "N2", "which_is": "N in C2H6N, bonded to 2 C, and to Ta of the surface", "atoms_like_it_with_itself": 1, "bond_lengths_ang": {"C": [1.44, 1.45], "surface Ta": [2.12]}, "height_over_the_clean_face's_outermost_heavy_atom_ang": 1.6, "binding_energy_eV": {"r²SCAN": 398.15, "RPBE": 398.11, "PBEsol": 398.21}, "shifts": [{"from": "the substrate's own line", "eV": {"r²SCAN": -0.28, "RPBE": -0.34, "PBEsol": -0.43}, "initial-state_part_in_r²SCAN_eV": -1.53, "final-state_part_in_r²SCAN_eV": 1.25}, {"from": "free SiMe3(NMe2)'s N bonded to 2 C and Si", "eV": {"r²SCAN": -2.31, "RPBE": -2.4, "PBEsol": -2.19}, "initial-state_part_in_r²SCAN_eV": 0.21, "final-state_part_in_r²SCAN_eV": -2.52}], "in_r²SCAN": {"bader_charge_without_and_with_the_hole_e": [-1.23, -1.18], "species'_gain_of_bader_electrons_with_the_hole": 0.45, "correction_for_the_hole's_images_already_included_eV": -0.02}}, {"line": "C 1s", "atom": "C3", "which_is": "C in C2H6N, bonded to 3 H and N", "atoms_like_it_with_itself": 2, "bond_lengths_ang": {"H": [1.09, 1.1, 1.12], "N": [1.45]}, "height_over_the_clean_face's_outermost_heavy_atom_ang": 2.2, "binding_energy_eV": {"r²SCAN": 285.99, "RPBE": 285.89, "PBEsol": 285.8}, "shifts": [{"from": "free SiMe3(NMe2)'s C bonded to 3 H and N", "eV": {"r²SCAN": -1.89, "RPBE": -2.01, "PBEsol": -1.86}, "initial-state_part_in_r²SCAN_eV": 0.36, "final-state_part_in_r²SCAN_eV": -2.25}], "in_r²SCAN": {"bader_charge_without_and_with_the_hole_e": [0.38, -0.79], "species'_gain_of_bader_electrons_with_the_hole": 0.42, "range_of_the_like_atoms'_initial-state_shifts_from_this_one_eV": [0.0, 0.16], "correction_for_the_hole's_images_already_included_eV": -0.03}}, {"line": "C 1s", "atom": "C4", "which_is": "C in C3H9Si, bonded to 3 H and Si", "atoms_like_it_with_itself": 3, "bond_lengths_ang": {"H": [1.09, 1.09, 1.1], "Si": [1.87]}, "height_over_the_clean_face's_outermost_heavy_atom_ang": 2.7, "binding_energy_eV": {"r²SCAN": 285.14, "RPBE": 285.07, "PBEsol": 284.97}, "shifts": [{"from": "free SiMe3(NMe2)'s C bonded to 3 H and Si", "eV": {"r²SCAN": -1.26, "RPBE": -1.41, "PBEsol": -1.28}, "initial-state_part_in_r²SCAN_eV": 0.75, "final-state_part_in_r²SCAN_eV": -2.01}], "in_r²SCAN": {"bader_charge_without_and_with_the_hole_e": [-0.74, -1.43], "species'_gain_of_bader_electrons_with_the_hole": 0.42, "range_of_the_like_atoms'_initial-state_shifts_from_this_one_eV": [-0.12, 0.03], "correction_for_the_hole's_images_already_included_eV": -0.04}}, {"line": "Ta 4f7/2", "atom": "Ta5", "which_is": "surface Ta bonded to 5 N, and to N of the species", "atoms_like_it_with_itself": 1, "bond_lengths_ang": {"N": [2.23, 2.26, 2.31, 2.34, 2.38], "species N": [2.12]}, "height_over_the_clean_face's_outermost_heavy_atom_ang": -0.5, "binding_energy_eV": {"r²SCAN": 23.88, "RPBE": 23.72, "PBEsol": 23.67}, "shifts": [{"from": "the substrate's own line", "eV": {"r²SCAN": -0.15, "RPBE": -0.2, "PBEsol": -0.22}, "initial-state_part_in_r²SCAN_eV": -0.25, "final-state_part_in_r²SCAN_eV": 0.1}], "in_r²SCAN": {"bader_charge_without_and_with_the_hole_e": [1.91, 1.38], "correction_for_the_hole's_images_already_included_eV": 0.0}}, {"line": "N 1s", "atom": "N6", "which_is": "surface N bonded to 4 Ta, and to Si of the species", "atoms_like_it_with_itself": 1, "bond_lengths_ang": {"Ta": [2.21, 2.26, 2.26, 2.38], "species Si": [1.77]}, "height_over_the_clean_face's_outermost_heavy_atom_ang": 0.4, "binding_energy_eV": {"r²SCAN": 398.06, "RPBE": 398.09, "PBEsol": 398.24}, "shifts": [{"from": "the substrate's own line", "eV": {"r²SCAN": -0.37, "RPBE": -0.36, "PBEsol": -0.39}, "initial-state_part_in_r²SCAN_eV": -0.69, "final-state_part_in_r²SCAN_eV": 0.32}], "in_r²SCAN": {"bader_charge_without_and_with_the_hole_e": [-1.88, -1.55], "correction_for_the_hole's_images_already_included_eV": 0.0}}], "agreement_of_the_functionals": {"shifts_whose_sign_they_agree_on": 7, "shifts_whose_sign_they_disagree_on": 0, "their_mean_span": "0.13 eV, or 13% of the shifts' mean size"}, "clean_face's_top_atoms'_binding_energies_in_r²SCAN_eV": ["N bonded to 5 Ta, 0.0 Å deep: 397.65", "Ta bonded to 5 N, 0.7 Å deep: 23.85", "N bonded to 5 Ta, 0.6 Å deep: 397.33"], "structure": {"about": "In Å, with z along the outward normal. The atoms with lines are numbered, and the rest of the species and the slab's nearest atoms follow.", "cell_ang": [[12.409, 0.0, 0.0], [0.0, 12.409, 0.0], [0.0, 0.0, 19.0]], "atoms": ["Si1 0.00 0.00 0.00", "N2 -2.38 -2.07 -0.51", "C3 -2.16 -3.38 0.06", "C4 0.88 -1.55 0.58", "Ta5 -1.97 -1.76 -2.56", "N6 -0.41 -0.17 -1.72", "H 0.24 -2.43 0.55", "H 1.78 -1.75 -0.01", "H 1.22 -1.41 1.61", "C 1.29 1.38 0.15", "H 2.20 1.28 -0.45", "H 1.63 1.35 1.19", "H 0.88 2.39 -0.02", "C -1.38 0.56 1.12", "H -2.07 1.24 0.61", "H -0.96 1.12 1.96", "H -1.97 -0.27 1.51", "C -3.62 -1.55 0.00", "H -1.18 -3.77 -0.20", "H -2.93 -4.12 -0.27", "H -2.24 -3.36 1.16", "H -3.73 -0.48 -0.20", "H -3.73 -1.73 1.08", "H -4.52 -2.06 -0.45", "Ta 0.96 1.20 -2.78", "N -0.44 -3.39 -2.48", "Ta -1.91 1.16 -2.77", "Ta 0.90 -1.70 -2.74", "N -3.65 -0.26 -2.66", "N -3.60 -3.39 -2.73", "N -2.09 -1.65 -4.89", "Ta -5.27 -1.89 -2.78", "N 2.61 -0.28 -2.66", "N -9.80 2.83 -2.68", "Ta -1.94 -5.00 -2.79", "N -0.48 -9.57 -2.46", "N -6.69 -3.38 -2.11", "Ta -0.45 -0.29 -4.76", "Ta -0.66 -3.37 -4.79", "Ta -8.12 1.39 -2.77", "Ta -3.38 -3.38 -4.86", "N 2.60 -3.36 -2.66", "Ta -3.81 -0.28 -4.84", "N -0.52 -6.48 -2.08", "N -3.64 -6.47 -2.63", "Ta 0.92 -7.91 -2.76", "N -6.74 -0.26 -2.45", "Ta -5.27 1.36 -2.78"]}, "run_times": ["the ground state of a slab in VASP, in PBEsol and then RPBE and then r²SCAN (118 atoms): 3,153 s on 16 vCPUs (AMD EPYC).", "a core hole of a slab in VASP, in PBEsol and then RPBE and then r²SCAN, 6 runs (118 atoms): 2,496 to 3,923 s each on 16 vCPUs (AMD EPYC, Intel Xeon)."]}